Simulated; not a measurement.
{"formula": "C30H35N3O4", "space_group": "P1", "property": "spin–orbit splittings at the band edges", "method": {"name": "r²SCAN with spin–orbit coupling", "program": "dft", "known_error": "In our tests on 11 semiconductors with no atom heavier than tellurium, r²SCAN's split-off energies were typically 5% under the measured ones (in Carrier and Wei, arXiv:cond-mat/0403409), while its gaps are usually too narrow, and its spin splittings have had only one test against measurement (Sakano et al., arXiv:1205.3005)."}, "notes": ["The bands, and so the gap, were made self-consistent with spin–orbit coupling, with no atom moved.", "Coordinates of k are in the reciprocal axes of the conventional cell.", "The remaining notes are on the crystal's structure and ground state.", "In a crystal of molecules, the gap in r²SCAN+rVV10 was typically 35 to 45% narrower than by G₀W₀ in our tests."], "structure": {"cell": {"a": 7.16, "b": 9.387, "c": 9.357, "alpha": 103.71, "beta": 93.49, "gamma": 94.05}, "sites": [["C", "1a", 0, 0, 0], ["C", "1a", 0.003, 0.1302, 0.9297], ["C", "1a", 0.0949, 0.4909, 0.6982], ["C", "1a", 0.1347, 0.4552, 0.9485], ["C", "1a", 0.1551, 0.3647, 0.1861], ["C", "1a", 0.1756, 0.6198, 0.0333], ["C", "1a", 0.2225, 0.3477, 0.0317], ["C", "1a", 0.2784, 0.3019, 0.2852], ["C", "1a", 0.3663, 0.6565, 0.1175], ["C", "1a", 0.4001, 0.4476, 0.7942], ["C", "1a", 0.3952, 0.8587, 0.7145], ["C", "1a", 0.4344, 0.384, 0.0406], ["C", "1a", 0.441, 0.795, 0.201], ["C", "1a", 0.4598, 0.2795, 0.269], ["C", "1a", 0.4606, 0.7516, 0.6039], ["C", "1a", 0.4764, 0.5423, 0.1199], ["C", "1a", 0.5021, 0.3576, 0.8843], ["C", "1a", 0.5062, 0.9178, 0.8458], ["C", "1a", 0.5558, 0.3127, 0.1403], ["C", "1a", 0.5727, 0.2238, 0.3751], ["C", "1a", 0.6185, 0.8132, 0.2774], ["C", "1a", 0.6411, 0.1289, 0.5583], ["C", "1a", 0.638, 0.7043, 0.6249], ["C", "1a", 0.6467, 0.5569, 0.2007], ["C", "1a", 0.6849, 0.8721, 0.8678], ["C", "1a", 0.7274, 0.6948, 0.2774], ["C", "1a", 0.7488, 0.7649, 0.7552], ["C", "1a", 0.7657, 0.2265, 0.3924], ["C", "1a", 0.8036, 0.9303, 0.0109], ["C", "1a", 0.9864, 0.8439, 0.4199], ["H", "1a", -0.0181, 0.4302, 0.9368], ["H", "1a", 0.0114, 0.3143, 0.176], ["H", "1a", 0.086, 0.9184, 0.9383], ["H", "1a", 0.0706, 0.0375, 0.1114], ["H", "1a", 0.0666, 0.6483, 0.1099], ["H", "1a", 0.1303, 0.8295, 0.4539], ["H", "1a", 0.129, 0.4441, 0.5853], ["H", "1a", 0.132, 0.6103, 0.7215], ["H", "1a", 0.1422, 0.4809, 0.238], ["H", "1a", 0.1764, 0.2274, 0.6918], ["H", "1a", 0.1595, 0.6883, 0.9543], ["H", "1a", 0.2173, 0.2755, 0.3804], ["H", "1a", 0.2732, 0.1421, 0.5538], ["H", "1a", 0.2593, 0.8997, 0.6988], ["H", "1a", 0.3629, 0.8912, 0.2079], ["H", "1a", 0.3758, 0.7048, 0.5011], ["H", "1a", 0.433, 0.4152, 0.6788], ["H", "1a", 0.4462, 0.5656, 0.8342], ["H", "1a", 0.4518, 1, 0.9317], ["H", "1a", 0.4769, 0.2404, 0.8308], ["H", "1a", 0.618, 0.2161, 0.079], ["H", "1a", 0.631, 0.0747, 0.6477], ["H", "1a", 0.6534, 0.3886, 0.892], ["H", "1a", 0.6723, 0.9224, 0.3388], ["H", "1a", 0.6898, 0.6201, 0.5397], ["H", "1a", 0.7275, 1.009, 0.0864], ["H", "1a", 0.8191, 0.8391, 0.0639], ["H", "1a", 0.8742, 0.2708, 0.3367], ["H", "1a", 0.8869, 0.7279, 0.7708], ["H", "1a", 0.942, 0.1516, 0.547], ["H", "1a", 0.9125, 0.89, 0.5166], ["H", "1a", 0.9033, 0.2078, -0.0218], ["H", "1a", 0.9622, 0.0938, 0.811], ["H", "1a", 0.9437, 0.4701, 0.7037], ["H", "1a", 0.9877, 0.9189, 0.3463], ["O", "1a", 0.1594, 0.1387, 0.6085], ["O", "1a", 0.1896, 0.1988, 0.9477], ["O", "1a", 0.7174, 0.4245, 0.1959], ["O", "1a", 0.9024, 0.7016, 0.3455], ["N", "1a", 0.1963, 0.4202, 0.7976], ["N", "1a", 0.4968, 0.1617, 0.481], ["N", "1a", 0.8061, 0.1666, 0.5089]], "relaxed_in": "r²SCAN+rVV10", "starting_structure": "a measured one from the Crystallography Open Database"}, "values": {"r²SCAN_gap_without_the_coupling_eV": 3.52, "r²SCAN_gap_with_the_coupling_eV": 3.52, "valence_top_at": "zone-boundary point k = (0.5, −0.5, 0)", "conduction_bottom_at": "zone-boundary point k = (0, 0.5, −0.5)", "valence_spin_splitting_meV": 0, "valence_spin_splitting_coefficient_α_eV_Å": "under 0.05", "conduction_spin_splitting_meV": 0, "conduction_spin_splitting_coefficient_α_eV_Å": "under 0.05"}, "ground_state": {"method": "r²SCAN+rVV10", "program": "dft", "energy_above_hull_meV_per_atom": 176, "magnetic_order": "none"}, "notes_on_the_results": {"notes": ["Without the coupling, neither edge is a threefold level that lies clear of the other bands, so no split-off energy is given.", "Spins at the valence edge: the band's two branches lie within 1 meV of each other. Near the zone-boundary point k = (0.5, −0.5, 0) they have no splitting that is linear in k, or one with a coefficient under 0.05 eV Å.", "Spins at the conduction edge: the band's two branches lie within 1 meV of each other. Near the zone-boundary point k = (0, 0.5, −0.5) they have no splitting that is linear in k, or one with a coefficient under 0.05 eV Å.", "The remaining notes are on the crystal's structure and ground state.", "Its volume ends 6% smaller than in the measured structure from which it began. The calculation leaves out thermal and zero-point expansion."]}, "run_times": {"this_property": ["r²SCAN single point, 2 runs (72 atoms): 7 s (18 k-points) and 54 s (72 k-points) on 16 vCPUs.", "r²SCAN single point with band energies, 3 runs (72 atoms, 18 k-points): from 13 s (bands at 29 k-points) to 67 s (bands at 76 k-points) on 16 vCPUs, summing to 1.8 min.", "r²SCAN+SOC single point with band energies (72 atoms, 18 k-points, with a search for the band edges over many further k-points): 3.4 min on 16 vCPUs (Intel Xeon).", "Together these used 99 vCPU-minutes."]}}